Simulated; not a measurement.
{"formula": "Co2MnGe", "space_group": "Fm-3m", "property": "relaxed structure and ground state", "method": {"name": "LAK", "program": "VASP 6.6.1", "in_general": "The crystal is relaxed with density functional theory in VASP, a plane-wave PAW code, using LAK, a meta-GGA functional, with spin. DFT starts from a learned potential's guess (PET-MAD or PET-OMat) where that lies near the starting structure, and from the starting structure too where the guess goes far. A few collinear magnetic orders are tried wherever a moment survives, and the relaxation keeps the starting symmetry unless such an order lowers it. All this is at 0 K, for perfectly ordered crystals, without zero-point energy, spin–orbit coupling, a Hubbard U or long-range dispersion forces. VASP gives the energies, forces and stresses, and our own optimiser moves the atoms and the cell, with the stress corrected for the finite cutoff."}, "structure": {"cell": {"a": 5.785}, "sites": [["Co", "8c", 0.25, 0.25, 0.25], ["Mn", "4a", 0, 0, 0], ["Ge", "4b", 0.5, 0.5, 0.5]], "relaxed_in": "LAK", "starting_structure": "a calculated one from the Materials Project", "before_relaxation": {"space_group": "Fm-3m", "cell": {"a": 5.686}, "sites": [["Co", "8c", 0.25, 0.25, 0.25], ["Mn", "4a", 0, 0, 0], ["Ge", "4b", 0.5, 0.5, 0.5]]}}, "values": {"volume_Å3_per_atom": 12.1, "density_g_per_cm3": 8.42, "formation_energy_eV_per_atom": -0.129, "band_gap_eV": 0.0, "magnetic_order": "ferromagnetic", "net_spin_moment_μB_per_formula_unit": 5.24, "largest_atomic_spin_moment_μB": 3.34}, "notes_on_the_results": {"notes": ["Relaxed Co₂MnGe: space group Fm-3m, 4 atoms in the primitive cell, 12.10 Å³ per atom, 8.42 g/cm³", "Neighbours: Co has 4 Mn at 2.51 Å, 4 Ge at 2.51 Å and 6 Co at 2.89 Å. Mn has 8 Co at 2.51 Å and 6 Ge at 2.89 Å. Ge has 8 Co at 2.51 Å and 6 Mn at 2.89 Å.", "Formation energy: −0.129 eV per atom, from ferromagnetic fcc Co (space group Fm-3m; LAK puts this form 66 meV per atom lower than hcp Co), antiferromagnetic δ-Mn (space group Im-3m, not its usual form) and Ge (space group Fd-3m).", "Magnetism: ferromagnetic, with a net moment of 5.24 μB per formula unit (μ₀M = 1.262 T). The moments within atomic spheres, whose radii are about 0.4 of each atom's shortest bond and so grow with it, are Co 1.17, Mn 3.34, Ge −0.04 μB.", "This is the lowest state found from eight collinear starts. On the structure relaxed from parallel spins, rougher runs with fewer k-points give the states these energies in meV per Co or Mn atom, by the share of pairs that are opposed: parallel, 0; 1/4 of Co–Mn at 2.50 Å and 1/3 of Co–Co at 2.89 Å (1.5 μB on Co), +87; 1/4 of Co–Mn at 2.50 Å and half of Co–Co at 2.89 Å (1.5 μB on Co), +102. With each relaxed and with the full k-points, the best other state of short period lies 79 meV per Co or Mn atom higher. An order that turns over less often, as with two layers up and two down, or unevenly, as with one spin in four, lies closer to parallel spins, at +62 meV per Co or Mn atom with the full k-points, but isn't counted as the best other state. The list leaves out further states, from +183 up.", "Band gap (LAK): none, so it is a metal. The density of states at the Fermi level, averaged over about 0.1 eV, is 0.43 per eV per atom. Its spin polarisation is 16%, in favour of the majority spin."]}, "run_times": {"this_calculation": ["VASP, LAK single point, 8 runs (spin-polarised, light settings): from 96 s (4 atoms, 5×5×5 k-mesh) to 16 min (8 atoms, 256 k-points) on 4 vCPUs (AMD EPYC), summing to 59 min.", "VASP, LAK single point, 3 runs (spin-polarised): from 11 min (8 atoms, 500 k-points) to 48 min (16 atoms, 240 k-points) on 16 vCPUs (AMD EPYC), summing to 77 min.", "The learned potential PET-OMat, finite-difference Hessian to precondition DFT's relaxation, 8 runs: from 11 s (4 atoms) to 17 s (16 atoms) on 4 vCPUs (AMD EPYC), summing to 1.8 min.", "VASP, LAK relaxation (4 atoms, 432 k-points, spin-polarised, 3 steps): 6.4 min on 4 vCPUs (AMD EPYC).", "VASP, LAK relaxation, 6 runs (spin-polarised): from 5.5 min (4 atoms, 13×13×13 k-mesh, 3 steps) to 57 min (16 atoms, 108 k-points, 5 steps) on 16 vCPUs (AMD EPYC), summing to 3.4 h.", "VASP, LAK relaxation (16 atoms, 240 k-points, spin-polarised, 3 steps): 40 min on 32 vCPUs (AMD EPYC).", "VASP, LAK single point with band energies (4 atoms, 13×13×13 k-mesh, bands at 96 k-points, spin-polarised): 6.4 min on 16 vCPUs (AMD EPYC).", "Together these used 102 vCPU-hours."]}}